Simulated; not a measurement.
{"formula": "HoFe4Al8", "space_group": "I4/mmm", "property": "surface energy and work function", "of": {"face": "(1 1 0)", "terminations": ["2 Fe, with 2 Al at 0.98 Å beneath it as cut", "2 Al, with 2 Al at 0.73 Å and HoFe2 at 2.10 Å beneath it as cut"]}, "method": {"name": "r²SCAN on a slab", "program": "our DFT code", "known_error": "In our r²SCAN tests on four faces of Fe and Ni, work functions were 0.25 to 1.0 eV too low, and Fe's mean surface energy matched measurement; other magnets' are untested."}, "notes": ["The slab was started in the crystal's magnetic order, and no other was tried at the face.", "The surface stress is rough: in our test on one face of a metal, it went from 0.8 to 1.9 N/m with the mesh and the thickness.", "The moments are sizes, for each element's outermost atoms, however deep those lie. Each is within a sphere whose radius is about 0.4 of its atom's shortest bond, so a change in that bond at the face changes the value by that alone.", "The cut breaks 32.6 Al–Al (2.76 to 3.17 Å), 26.1 Fe–Al (2.52 to 2.63 Å) and 6.5 Ho–Fe (3.32 Å) bonds per nm², for the two new faces together.", "The slab's two sides differ, so its energy and stress are their means, and any pair of numbers is in the order of the terminations.", "The slab is bare and stoichiometric. A learned potential (PET-OMat) chose its cut and starting positions, from which r²SCAN relaxed it, with its middle held. A reconstruction may have been missed, and no other thickness was tried.", "The remaining notes are on the crystal's structure and ground state.", "Ho is calculated as trivalent, with its 4f electrons held in the core, so their moment and levels are left out. Its PAW file is pslibrary's, regenerated with an added f projector that was set by agreement with VASP.", "r²SCAN can give a metal moments that are too large, or that the real one lacks, and can choose the wrong order."], "values": {"mean_surface_energy_J_per_m2": 2.0, "work_function_eV": [4.04, 4.5], "mean_tensile_surface_stress_averaged_over_directions_N_per_m": 0.9, "outer_atoms_move_out_from_slab_middle_A": [{"Fe": -0.15}, {"Al": -0.01}], "moment_within_spheres_of_topmost_atoms_μB": [{"Fe": 2.73}, {"Fe": 2.05}], "their_moment_within_spheres_in_the_crystal_μB": [{"Fe": 1.99}, {"Fe": 1.99}]}, "structure": {"cell": {"a": 8.696, "c": 4.993}, "sites": [["Ho", "2a", 0, 0, 0], ["Fe", "8f", 0.25, 0.25, 0.25], ["Al", "8i", 0.3411, 0, 0], ["Al", "8j", 0.2781, 0.5, 0]], "relaxed_in": "r²SCAN", "starting_structure": "a calculated one from the Materials Project", "slab": {"atoms": 26, "thickness_A": 12.3, "surface_cell": {"a": 4.99, "b": 6.64, "gamma": 67.9}}}, "ground_state": {"method": "r²SCAN", "program": "our DFT code", "energy_above_hull_meV_per_atom": 0, "magnetic_order_without_4f_moments": "ferromagnetic"}, "notes_on_the_results": {"notes": ["Another cut of this face gives 2.06 J/m², as the mean of its two sides.", "Another cut of this face gives 2.02 J/m²."]}, "run_times": {"this_property": ["The learned potential PET-OMat, first guess at the structure, which DFT may not use (13 atoms): 14 s on 4 vCPUs (AMD EPYC).", "The learned potential PET-OMat, screening and relaxations of candidate slabs, 3 runs (at most 96 atoms): from 56 s (1 face) to 3.1 min (12 faces) on 16 vCPUs (AMD EPYC), summing to 5.2 min.", "Our DFT code, r²SCAN relaxation in a fixed cell, 6 runs (spin-polarised, cell with vacuum): from 58 s (26 atoms, 64 k-points, 4 steps) to 3.3 min (39 atoms, 36 k-points, 7 steps) on 16 vCPUs (AMD EPYC), summing to 11 min.", "Our DFT code, r²SCAN single point, 10 runs (spin-polarised): from 19 s (13 atoms, 11×11×11 k-mesh) to 4.1 min (39 atoms, 81 k-points, cell with vacuum) on 16 vCPUs, summing to 18 min.", "Together these used 8.9 vCPU-hours.", "These runs were for 6 cuts of its faces together."]}}